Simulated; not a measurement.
{"formula": "EuMgPd", "space_group": "Pnma", "property": "orbital make-up of the electronic states", "method": {"name": "r²SCAN, with Löwdin's projections of the states", "program": "our DFT code", "known_error": "In our tests on 61 crystals, our DFT code and VASP agreed within 0.05 eV on a centre and 1 point on a share nine times in ten, but another choice of orbitals often changes a share by 10 to 60% of itself, and typically moves a centre by 0.1 eV, or by 0.3 for an early metal's d and 0.7 for a metal's p."}, "notes": ["Our DFT code projects the states on free atoms' orbitals, made orthogonal by Löwdin's method, and our own script averages over energy, so counts and shares are approximate.", "A shell's centre is the mean energy of the middle 80% of its filled states, over all its element's atoms, and its marks are the means around their 10% and 90% points. Its count includes its share of the bonds, so a formally empty shell has one too.", "Energies are from the Fermi level, and states are counted down to −12 eV, or −17 for Eu 5d. A shell may have gaps between its marks, so its centre is a mean and needn't be a level. Weight in a distant band can pull a mark far out, and the centre too.", "Densities of states are of both spins, and are converged to about 5%, except beside narrow peaks and in dips. Those at the Fermi level are averaged over about 0.1 eV, so beside a steep edge they take in its tail.", "The rest of the states lies in shells that aren't named, such as most elements' outer s, or in no orbital, as between the atoms. Most metals' empty p shells aren't projected on, so their neighbours' counts and shares take in part of that weight.", "The d shell of Eu is wide enough to take in part of the neighbours' states, so its weight in the filled states and at the Fermi level can be too high.", "These states are calculated without spin–orbit coupling, which would split Eu 4f.", "The remaining notes are on the crystal's structure and ground state.", "r²SCAN puts Eu's filled 4f levels too high, which narrows the gap of a compound of divalent Eu or closes it, and its volume can be 5% too small.", "r²SCAN can choose the wrong magnetic order in a metal."], "caution": "The crystal's structure or ground state is in some doubt; see the notes after the results.", "values": {"filled_shells": {"Eu 5d": {"electrons_per_atom": 1.8, "centre_eV": -2.17, "lower_mark_eV": -4.1, "upper_mark_eV": -0.4}, "Eu 4f": {"electrons_per_atom": 6.8, "centre_eV": -0.39, "lower_mark_eV": -0.5, "upper_mark_eV": -0.3}, "Pd 4d": {"electrons_per_atom": 9.5, "centre_eV": -3.14, "lower_mark_eV": -3.7, "upper_mark_eV": -2.6}}, "states_at_the_fermi_level_per_eV_per_atom": 0.59, "mean_states_per_eV_per_atom_in_ranges_from_the_fermi_level": {"−1.5 to 0 eV": 1.88, "−0.3 to 0 eV": 1.15, "0 to 0.3 eV": 0.58, "0 to 1.5 eV": 0.66}, "shares_at_the_fermi_level_percent": {"Eu 5d": 34, "Eu 4f": 28, "Pd 4d": 6, "the rest": 33}, "states_at_the_fermi_level_per_eV_per_atom_of_its_element": {"Eu 5d": 0.6, "Eu 4f": 0.49, "Pd 4d": 0.11}}, "structure": {"cell": {"a": 7.458, "b": 4.361, "c": 8.638}, "sites": [["Eu", "4c", 0.0336, 0.25, 0.1764], ["Mg", "4c", 0.1352, 0.25, 0.5597], ["Pd", "4c", 0.2703, 0.25, 0.8756]], "relaxed_in": "r²SCAN", "starting_structure": "a measured one from the Crystallography Open Database"}, "ground_state": {"method": "r²SCAN", "program": "our DFT code", "energy_above_hull_meV_per_atom": 0, "magnetic_order": "ferromagnetic", "kind_of_order_is_decided_in_this_method": false}, "notes_on_the_results": {"notes": ["Within 1.5 eV of the Fermi level the density of states, per eV and atom and averaged over about 0.1 eV, is highest (9.18) at −0.40 eV. It stays above half of that from −0.53 to −0.28 eV. Within 1.5 eV of the Fermi level it is lowest (0.39) at −0.95 eV.", "The remaining notes are on the crystal's structure and ground state.", "Learned potentials relaxed some other structures of this formula and put them higher, and DFT didn't calculate them, so one may still be lower.", "The magnetic order is undecided, since the lowest states are too close to rank with confidence."]}, "run_times": {"this_property": ["Our DFT code, r²SCAN single point with density of states (12 atoms, 160 k-points, 1,080-point k-mesh for the density of states, spin-polarised): 1.9 min on 16 vCPUs (AMD EPYC)."]}}